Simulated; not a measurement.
{"formula": "Co4NiIn5", "space_group": "P4/mmm", "property": "magnetic ground state among collinear orders", "method": {"name": "r²SCAN", "program": "dft", "known_error": "On metals of V to Ni other than oxides and halides in our tests, it told rightly whether a magnet has a net moment or is an antiferromagnet in 82 of 96, made strong magnets' net moments 14% too large on average, and gave moments to 13 of 22 that have no magnetic order. Its competing phases and elements may have used any of our builds. Put on one zero, their energies agreed within 0.13 meV per atom in nine of ten, but about one magnetic run in fifty ended in another state."}, "notes": ["The moments are spins alone, and a site's is that within a sphere whose radius is about 0.4 of its atom's shortest bond.", "A label such as Co1 counts that element's sites, in the structure's order.", "r²SCAN puts the magnetic metals Cr, Fe and Co too low in energy beside many of their compounds, so one that has been made can seem unstable, most of all where that element is among its competing phases.", "Plain r²SCAN's moments in the antiferromagnetic metals that we tested were about right where the measured ones are large, but 1 to 2 μB too high where those are about 2 μB or less. Plain r²SCAN also gives moments, small or large, to many metals that have no magnetic order."], "caution": "Some of these results are doubtful; see the notes after them.", "values": {"magnetic_order": "antiferromagnetic", "kind_of_order_is_decided_in_this_method": true, "net_moment_μB_per_formula_unit": 0.0, "site_moments_μB": {"Ni": [0.05, -0.05], "Co1": [1.24, -1.24], "Co2": [1.13, -1.13]}, "list_of_orders": [{"order": "spins opposed in all of the Co1–Co2 pairs at 3.10 Å, all of the Co2–Co2 pairs at 3.11 Å, none of the Co1–Co1 pairs at 3.12 Å and none of the Co2–Co2 pairs at 3.12 Å", "energy_meV_per_magnetic_atom": -15.0}, {"order": "spins opposed in none of the Co1–Co2 pairs at 3.10 Å, all of the Co2–Co2 pairs at 3.11 Å, half of the Co1–Co1 pairs at 3.12 Å and half of the Co2–Co2 pairs at 3.12 Å", "energy_meV_per_magnetic_atom": -11.0}, {"order": "spins opposed in half of the Co1–Co2 pairs at 3.10 Å, all of the Co2–Co2 pairs at 3.11 Å, none of the Co1–Co1 pairs at 3.12 Å and none of the Co2–Co2 pairs at 3.12 Å", "energy_meV_per_magnetic_atom": -10.6}, {"order": "the ground state's order (spins opposed in none of the Co1–Co2 pairs at 3.10 Å, none of the Co2–Co2 pairs at 3.11 Å, half of the Co1–Co1 pairs at 3.12 Å and half of the Co2–Co2 pairs at 3.12 Å)", "energy_meV_per_magnetic_atom": -10.4}, {"order": "parallel spins", "energy_meV_per_magnetic_atom": 0}]}, "structure": {"cell": {"a": 3.116, "c": 15.632}, "sites": [["Ni", "1a", 0, 0, 0], ["Co", "2g", 0, 0, 0.1981], ["Co", "2g", 0, 0, 0.3997], ["In", "1d", 0.5, 0.5, 0.5], ["In", "2h", 0.5, 0.5, 0.0995], ["In", "2h", 0.5, 0.5, 0.2999]], "relaxed_in": "r²SCAN", "starting_structure": "a guess, made by putting other elements into a known structure and scaling its cell"}, "ground_state": {"method": "r²SCAN", "program": "dft", "energy_above_hull_meV_per_atom": 183}, "notes_on_the_results": {"notes": ["By their coarse meshes of k-points, the list's energies can be several meV off.", "Spins are opposed in half of the Co1–Co1 pairs at 3.12 Å and in half of the Co2–Co2 pairs at 3.12 Å. The spins form alternating (100) layers, 3.1 Å apart.", "This is the lowest state found from 28 collinear starts. The list's distances and energies, per Co, are from rougher runs with fewer k-points, on the structure relaxed from parallel spins. With the two compared states relaxed and with the full k-points, this state lies 22 meV per Co below parallel spins. The order that is lowest in the list ends 6.7 meV per Co above this one. The list leaves out further states, from −6.9 up.", "In its magnetic order, a distortion strains the crystal by up to 1.5%, which is averaged out in the structure that is given."]}}